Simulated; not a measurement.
{"formula": "CaTi2S4", "space_group": "C2/m", "property": "electric field gradients and quadrupole couplings", "method": {"name": "r²SCAN", "program": "dft", "known_error": "In our tests on 74 crystals, none a known magnet or with a U, 83 quadrupole couplings lay typically 10% from the measured ones, but small ones can be far off, and in four salts with nearly degenerate d orbitals Fe's Mössbauer splittings were mostly 1.6 to 3 times too large."}, "notes": ["The gradients are for atoms at rest. Vzz is the tensor's principal value of largest size. A coupling is the size of eQVzz/h, for the isotope's tabulated quadrupole moment Q (Stone, IAEA, INDC(NDS)-0833, 2021). A site's number counts its element's sites in the structure's order.", "The gradients are those of the magnetic state, whose order, uneven filling of the orbitals or slight distortion can give a site a gradient or an asymmetry that the structure's symmetry forbids. Where it makes a site's atoms differ, the largest is given. An NQR line leaves out the hyperfine field of that order, which would split it.", "The remaining notes are on the crystal's structure and ground state.", "Without a U, r²SCAN can turn an insulating sulfide or selenide with moments into a metal, as r²SCAN did GaV₄S₈ in our tests, though most such metals had no gap in HSE06 either.", "r²SCAN can give a metal moments that are too large, or that the real one lacks, and can choose the wrong order."], "caution": "Some of these results are doubtful; see the notes after them.", "values": {"sites": {"Ca": {"Vzz_1e21_V_per_m2": -2.79, "asymmetry": 0.54, "isotope": "43Ca", "quadrupole_coupling_size_MHz": 2.75, "highest_NQR_line_MHz": 0.571}, "Ti": {"Vzz_1e21_V_per_m2": -3.33, "asymmetry": 0.01, "Vzz_axis": "at 20° to its shortest bond (to S)", "isotope": "49Ti", "quadrupole_coupling_size_MHz": 19.9, "highest_NQR_line_MHz": 4.26}, "S1": {"Vzz_1e21_V_per_m2": -0.81, "asymmetry": 0.73, "isotope": "33S", "quadrupole_coupling_size_MHz": 1.36, "highest_NQR_line_MHz": 0.739}, "S2": {"Vzz_1e21_V_per_m2": -1.1, "asymmetry": 0.32, "isotope": "33S", "quadrupole_coupling_size_MHz": 1.84, "highest_NQR_line_MHz": 0.935}}}, "structure": {"cell": {"a": 14.177, "b": 3.594, "c": 6.061, "beta": 111.67}, "sites": [["Ca", "2a", 0, 0, 0], ["Ti", "4i", 0.2578, 0, 0.2872], ["S", "4i", 0.1344, 0, 0.4808], ["S", "4i", 0.3487, 0, -0.0038]], "relaxed_in": "r²SCAN", "starting_structure": "a calculated one from the Materials Project"}, "ground_state": {"method": "r²SCAN", "program": "dft", "energy_above_hull_meV_per_atom": 56, "magnetic_order": "ferromagnetic", "kind_of_order_is_decided_in_this_method": false}, "notes_on_the_results": {"notes": ["At Ca, S1 and S2, a coarser mesh of k-points may change the gradient by up to a quarter, or by 0.04 × 10²¹ V/m² where it is small.", "The remaining notes are on the crystal's structure and ground state.", "The magnetic order is undecided, since the lowest states are too close to rank with confidence."]}, "run_times": {"this_property": ["r²SCAN single point with electric field gradients, 2 runs (7 atoms, spin-polarised): 55 s (1,440 k-points) and 2.2 min (3,000 k-points) on 16 vCPUs (Intel Xeon)."]}}